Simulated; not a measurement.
{"conductor": "TaN (WC type)", "boundary": "(43-71) twin boundary", "disorientation_deg": 53, "series": ["The resistance of grain boundaries in TaN (WC type): twins by 180° about the boundary's normal", "The resistance of the (43-71) twin boundary in WC type conductors"], "method": "Landauer transmission at zero bias between two semi-infinite perfect crystals, from plane-wave PAW DFT in our DFT code, in r²SCAN, PBEsol and LAK (the meta-GGA of Lebeda, Aschebrock and Kümmel), all on one structure. The junction's potential comes from a slab of 326 atoms, with about 25 Å or more of each crystal, k-points that span 57 Å or more, Fermi–Dirac occupations at 300 K and no search for lower electronic states. Each crystal's potential comes from a bulk run of its own. The plane waves fade out smoothly around 510 eV in r²SCAN, 480 eV in PBEsol and 570 eV in LAK. The conductance per area, G, is averaged over the electrons' energies at 300 K, with the atoms at rest, and is summed over 1,012 inequivalent k-points in r²SCAN, which the program refined. With G₁ and G₂ the perfect crystals' ballistic conductances, the specific resistance is 1/G − (1/G₁ + 1/G₂)/2, a formula that takes the arriving electrons' directions to be randomised. 1 fΩ m² is 10⁻¹⁵ Ω m². In r²SCAN, PBEsol and LAK we left out the program's second self-consistent run, at 300 K and on refined k-points.", "structure_found_by": "The clean boundary is flat, ordered and at 0 K. 2,100 trials on interatomic potentials, ranked by the learned potential PET-MAD, proposed its forms, at the crystal's own composition. r²SCAN relaxed the best in a periodic bicrystal, whose boundaries are about 13 Å apart, and this is the lowest that ended soundly, or the simplest that ties with it. It was then set between two perfect crystals at r²SCAN's lattice, which were held at the offset of that bicrystal's grains, and r²SCAN relaxed the 18 Å between them again, in a slab with about 7 Å or more of each.", "tests": "On 15 ordered grain boundaries in 11 conductors, 25 Å of each crystal in the slab changed the resistance by at most 0.5%. Relaxing a region about 10 Å thicker around each of those boundaries changed its resistance by at most 2%. As a second code, SIESTA with TBtrans repeated 200 of our smaller ordered boundaries in PBEsol, on the same structures and by the same formula. Of those, 95 had a guest, and 183 were drawn at random. It gave no result on 2 more. Our DFT code's whole resistance differed from SIESTA's by a median 1.3%, and by at most 20%.", "lab_check": "We found no usable measurement of the resistance of a boundary or fault in such a compound. On elemental metals' clean boundaries this method missed its lab check, as in earlier studies, since real polycrystals resisted up to several times as much.", "doubts": ["Some of these results are doubtful; see the notes after them."], "results": {"r²SCAN": {"specific_resistance_fOhm_m2": 158, "conductance_per_fOhm_m2": 0.005337, "perfect_crystal's_ballistic_conductance_per_fOhm_m2": 0.0346, "percent_of_channels_reflected": 84.6, "program's_estimate_of_the_k_sum's_error_in_the_conductance_percent": 0.9}, "PBEsol": {"specific_resistance_fOhm_m2": 117, "conductance_per_fOhm_m2": 0.007169, "perfect_crystal's_ballistic_conductance_per_fOhm_m2": 0.0451, "percent_of_channels_reflected": 84.1, "program's_estimate_of_the_k_sum's_error_in_the_conductance_percent": 0.9}, "LAK": {"specific_resistance_fOhm_m2": 201, "conductance_per_fOhm_m2": 0.004248, "perfect_crystal's_ballistic_conductance_per_fOhm_m2": 0.0287, "percent_of_channels_reflected": 85.2, "program's_estimate_of_the_k_sum's_error_in_the_conductance_percent": 0.9}, "PBEsol+SOC": {"no_result": "It ran out of memory."}}, "range_across_methods_as_percent_of_their_mean": 52.4, "resistivity_that_one_such_boundary_across_a_line_every_10_nm_would_add_uOhm_cm": {"r²SCAN": 1580, "PBEsol": 1170, "LAK": 2010}, "copper_calculated_likewise": {"boundary": "Σ5 (210)[001] symmetric tilt boundary", "specific_resistance_fOhm_m2": {"r²SCAN": 0.142, "PBEsol": 0.14, "LAK": 0.146}, "this_boundary's_over_that": {"r²SCAN": 1100, "PBEsol": 840, "LAK": 1400}}, "the_boundary": {"about": "In r²SCAN, for the clean boundary in the periodic bicrystal. A bond joins unlike atoms within 2.78 Å. An atom is disturbed if its neighbours lie, as a root mean square, over a tenth of the shortest bond from their places in either grain.", "lattice_constants_A": [2.937, 2.937, 2.885], "energy_J_m2": 2.898, "excess_volume_A3_per_A2": 0.54, "repeat's_area_A2": 52.1, "the_boundary's_plane_is": "no mirror or glide plane", "disturbed_atoms_per_nm2": 55.7, "net_bonds_missing_per_nm2": 21.1, "shortest_distances_A": {"bicrystal": {"N–N": 2.54, "N–Ta": 1.99, "Ta–Ta": 2.74}, "bulk": {"N–N": 2.88, "N–Ta": 2.23, "Ta–Ta": 2.88}}}, "its_electrons": {"method": "r²SCAN", "percent_reflected_at_0.15_eV_below_the_Fermi_level_at_it_and_0.15_eV_above": [45, 89, 99], "least_and_most_Bader_charge_e": {"between_the_crystals": {"Ta": [1.27, 1.95], "N": [-1.73, -1.59]}, "in_the_lower_crystal": {"Ta": 1.66, "N": -1.66}}}, "structure": {"repeat_in_the_plane_A": [[5.8473, 0.0, 0.0], [2.0575, 8.9043, 0.0]], "lower_crystal": {"fills_the_heights_below_A": 3.272, "vectors_A": [[5.8473, 0.0, 0.0], [2.0575, 8.9043, 0.0], [-1.4232, -2.4749, 0.4138]], "atoms_A": [["Ta", 6.667, 8.875, 6.341], ["N", 6.693, 7.468, 8.065]]}, "atoms_between_A": [["Ta", 6.667, 8.39, 3.445], ["N", 4.482, 7.977, 3.514], ["Ta", 5.245, 5.916, 3.863], ["N", 3.057, 5.504, 3.93], ["Ta", 3.819, 3.444, 4.276], ["N", 1.633, 3.033, 4.339], ["Ta", 2.395, 0.968, 4.684], ["N", 0.21, 0.555, 4.751], ["Ta", 3.033, 7.394, 5.103], ["N", 6.693, 6.981, 5.172], ["Ta", 1.609, 4.924, 5.526], ["N", 5.267, 4.514, 5.59], ["Ta", 6.026, 2.454, 5.927], ["N", 3.844, 2.04, 5.987], ["Ta", 6.665, 8.874, 6.333], ["N", 4.48, 8.46, 6.405], ["Ta", 5.255, 6.396, 6.775], ["N", 3.058, 5.985, 6.831], ["Ta", 3.811, 3.938, 7.191], ["N", 1.628, 3.527, 7.237], ["Ta", 2.387, 1.458, 7.566], ["N", 6.055, 1.045, 7.628], ["Ta", 3.05, 7.866, 7.993], ["N", 6.699, 7.442, 8.066], ["Ta", 1.628, 5.402, 8.467], ["N", 5.271, 5.015, 8.52], ["Ta", 6.009, 2.949, 8.828], ["N", 3.83, 2.538, 8.863], ["Ta", 4.601, 0.449, 9.177], ["N", 2.406, 0.041, 9.288], ["N", 3.166, 6.496, 9.688], ["Ta", 5.289, 6.864, 9.721], ["N", 1.601, 3.93, 10.113], ["Ta", 3.777, 4.466, 10.167], ["Ta", 2.338, 1.956, 10.44], ["N", 6.018, 1.551, 10.471], ["N", 6.806, 7.948, 10.854], ["Ta", 3.056, 8.382, 10.874], ["N", 5.335, 5.476, 11.399], ["N", 3.811, 2.934, 11.575], ["Ta", 5.907, 3.42, 11.813], ["Ta", 4.499, 0.833, 11.93], ["Ta", 7.004, 6.322, 12.234], ["N", 3.809, 7.746, 12.715], ["Ta", 1.285, 0.853, 13.23], ["Ta", 2.74, 3.396, 13.387], ["N", 3.346, 1.337, 13.496], ["N", 4.852, 3.891, 13.678], ["Ta", 4.084, 5.911, 13.759], ["N", 6.207, 6.376, 14.053], ["Ta", 5.519, 8.366, 14.385], ["N", 5.626, 0.018, 14.536], ["Ta", 4.87, 2.005, 14.772], ["N", 1.233, 2.428, 14.823], ["Ta", 6.307, 4.475, 15.067], ["N", 2.649, 4.881, 15.136], ["Ta", 1.881, 6.952, 15.511], ["N", 4.042, 7.317, 15.608], ["Ta", 1.236, 0.515, 16.032], ["N", 3.434, 0.925, 16.111], ["Ta", 2.661, 2.996, 16.385], ["N", 4.857, 3.413, 16.459], ["Ta", 4.085, 5.461, 16.762], ["N", 6.282, 5.866, 16.841], ["Ta", 5.513, 7.925, 17.225], ["N", 7.7, 8.341, 17.308], ["Ta", 4.873, 1.51, 17.654], ["N", 1.217, 1.932, 17.72], ["Ta", 6.299, 3.991, 18.029], ["N", 2.636, 4.401, 18.101], ["Ta", 1.876, 6.455, 18.444], ["N", 4.06, 6.862, 18.522], ["Ta", 1.241, 0.024, 18.886], ["N", 3.427, 0.439, 18.958], ["Ta", 2.661, 2.508, 19.289], ["N", 4.848, 2.923, 19.361], ["Ta", 4.085, 4.981, 19.692], ["N", 6.272, 5.391, 19.764], ["Ta", 5.51, 7.45, 20.115], ["N", 1.848, 7.862, 20.188], ["Ta", 4.874, 1.024, 20.535], ["N", 1.213, 1.439, 20.604], ["Ta", 6.295, 3.502, 20.941], ["N", 2.635, 3.914, 21.012], ["Ta", 1.873, 5.974, 21.354], ["N", 4.058, 6.386, 21.427]], "upper_crystal": {"fills_the_heights_above_A": 21.601, "vectors_A": [[-5.8473, 0.0, 0.0], [-2.0575, -8.9043, 0.0], [1.4232, 2.4749, 0.4138]], "atoms_A": [["Ta", 1.238, 0.029, 18.877], ["N", 1.212, 1.437, 20.601]]}}, "notes_on_the_results": {"doubts": ["Few or none of the search's random starts led straight to this form, so a lower one may well exist.", "In r²SCAN, PBEsol and LAK: a crystal has few channels. "]}, "run_times": ["r²SCAN relaxation between two leads, in our DFT code (154 atoms): 46 s on one H100.", "r²SCAN transmission in our DFT code, in which at least one calculation stopped for want of memory: 3 s on 32 vCPUs (AMD EPYC).", "r²SCAN transmission in our DFT code (326 atoms): 2,153 s on one H100.", "PBEsol transmission in our DFT code, in which at least one calculation stopped for want of memory: 5 s on 32 vCPUs (AMD EPYC 9755).", "PBEsol transmission in our DFT code (326 atoms): 1,931 s on one H100.", "LAK transmission in our DFT code, in which at least one calculation stopped for want of memory, 2 runs: 4 to 6 s each on 32 vCPUs (AMD EPYC, Intel Xeon).", "transmission in our DFT code, with no result as it ran out of memory, 4 runs: 6 to 204 s each on one H100.", "LAK transmission in our DFT code (326 atoms): 2,299 s on one H100.", "PBEsol+SOC transmission in our DFT code, in which at least one calculation stopped for want of memory, 3 runs: 3 to 6 s each on 32 vCPUs (Intel Xeon)."]}